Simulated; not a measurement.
{"formula": "Pa2O4Te", "space_group": "R-3m", "property": "refractive index and optical absorption", "method": {"name": "r²SCAN by independent particles, moved to HSE06's gap, without excitons, local fields, phonons or spin–orbit coupling", "program": "dft", "known_error": "In our test on PbTe, whose gap spin–orbit coupling nearly closes, this method falsely made it a solar cell of 28% efficiency."}, "notes": ["The onsets share the error of HSE06's gap. In our three tests on gaps that end in an empty f level, HSE06 without spin–orbit coupling lay 0 to 1.1 eV above the measured optical gap.", "The remaining notes are on the crystal's structure and ground state.", "Few compounds of Pa have been made, so a missing competing phase is likelier than usual.", "Where empty 5f levels set the gap, that in r²SCAN can be far narrower than a hybrid functional's, and we haven't tested it against measurement."], "caution": "Some of these results are doubtful; see the notes after them.", "structure": {"cell": {"a": 3.89, "c": 24.556}, "sites": [["Pa", "6c", 0, 0, 0.23], ["O", "6c", 0, 0, 0.1404], ["O", "6c", 0, 0, 0.4289], ["Te", "3a", 0, 0, 0]], "relaxed_in": "r²SCAN", "starting_structure": "a calculated one from the Alexandria database"}, "values": {"refractive_index_at_long_wavelengths": 3.99, "electronic_permittivity": 16.0, "refractive_index_at_589_nm": 3.16, "refractive_index_at_589_nm_by_polarisation": {"across c": 2.86, "along c": 3.77}, "birefringence_at_long_wavelengths": 0.157, "birefringence_at_589_nm": 0.911, "abbe_number": null, "onset_of_direct_absorption_at_1_per_μm_eV": 0.72, "onset_above_band_gap_eV": 0.15, "onset_of_direct_absorption_at_10_per_μm_eV": 0.83, "direct_absorption_at_589_nm_per_μm": 27, "efficiency_of_an_ideal_solar_cell_0.5_μm_thick_by_direct_absorption_percent": 16.9}, "ground_state": {"method": "r²SCAN", "program": "dft", "energy_above_hull_meV_per_atom": 0, "magnetic_order": "none"}, "notes_on_the_results": {"notes": ["Spin–orbit coupling takes much of HSE06's gap, so this spectrum, which lacks it, may be far from the real one.", "Every transition is moved up by 0.49 eV, which makes the least direct gap 0.72 eV, as in HSE06. The band gap in HSE06 is 0.58 eV, and without phonons nothing is absorbed between the two.", "The transition across r²SCAN's least direct gap, at Γ, is weak: its Kane energy 2|p|²/m is 0.52 eV, as a mean over polarisations (0.58 across c and 0.42 along c). Several states lie at each end, and the Kane energy is summed over those at one end. No transition at that point up to 3.0 eV higher has a mean Kane energy of 1 eV.", "Up to 8 eV, the mean ε₂, smoothed by 0.1 eV, has peaks of 14 at 1.0 eV, 9.2 at 2.7 eV and 8.3 at 6.6 eV.", "Light of 589 nm lies above the direct gap, so the index there is the real part of a complex one, which we haven't tested and which can change fast with the wavelength. The mean index doesn't rise from 656 nm to 486, where it is 3.16 and 3.09, so it has no Abbe number.", "The mean indices, the absorption, its onsets and the efficiency are from n and k averaged over the three principal polarisations, whose permittivities are the eigenvalues of the complex tensor. The electronic permittivity is the mean of those eigenvalues in the static limit, and so needn't be the mean index squared. At 589 nm the three polarisations have indices of 2.86, 2.86 and 3.77, and coefficients 4πk/λ of 25, 25 and 32 per μm. Where the polarisations differ much, a real film or powder can be far from their mean, depending on its grains' size and orientation.", "Sunlight (AM1.5G) offers 63.5 mA/cm² above the band gap of 0.58 eV, of which a film 500 nm thick on a mirror, with no reflection at its front, absorbs 59.5 by direct transitions. With only the radiative loss of a perfect absorber with that gap, a film's efficiency would be 16.9%. That is as uncertain as the absorption near the edge.", "The shift exceeds the gap that it corrects, so the strength of the absorption near the edge is uncertain. If p, d or f levels of Pa and Te form a band edge, spin–orbit coupling mixes them, which can brighten a weak or forbidden transition, though not one that parity forbids. r²SCAN misplaces the f levels of Pa, so the transitions from or to them are unreliable.", "Where absorption is strong near so narrow a direct gap, a small error in that gap changes the index greatly, even at long wavelengths. So the index, the permittivity and any birefringence may be far off.", "Spin–orbit coupling, which is left out, narrows the least direct gap by 0.57 eV, and may move the onsets by as much. A solar cell's efficiency could be far from this one.", "Spin–orbit coupling may invert these bands, which would make this spectrum's edge false."]}, "run_times": {"this_property": ["HSE06 single point with band energies, 2 runs (7 atoms, 196 k-points): 57 s (bands at 3 k-points) and 71 s (bands at 5 k-points) on 16 vCPUs (Intel Xeon).", "HSE06 single point (7 atoms, 196 k-points): 32 s on 16 vCPUs (Intel Xeon).", "r²SCAN single point with independent-particle optics (7 atoms, 722 k-points, 361-point k-mesh for the optics, 80 bands, k·p interpolation between the k-points): 48 s on 4 vCPUs (Intel Xeon).", "r²SCAN single point with independent-particle optics (7 atoms, 722 k-points, 1 k-point for the optics, 33 empty bands): 29 s on 4 vCPUs (Intel Xeon).", "Together these used 48 vCPU-minutes."]}}